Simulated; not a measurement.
{"conductor": "RhAl (CsCl type)", "space_group": "Pm-3m (221)", "shape": "a free-standing (110) film", "atoms_in_the_bare_cut's_repeat": "Al5Rh5", "cover_on_the_upper_face": "N", "nominal_thickness_nm_at_r²SCAN's_lattice": 1.05, "series": ["The (110) films of RhAl (CsCl type), with N on the upper face", "Covers on the 1.05 nm (110) film of RhAl (CsCl type)"], "about": "The ballistic conductance counts the channels that are open along the current, with the atoms at rest. It's the most that this perfect periodic structure could pass, with ideal contacts, and isn't a resistivity: a real line conducts far less once it's longer than a mean free path, and roughness can scatter its surface's states most.", "method": "Plane-wave PAW DFT in VASP, in r²SCAN, PBEsol and RPBE, at 450 eV, with the datasets N, Al and Rh_pv, about 13 Å of vacuum and no dipole correction. The structure is r²SCAN's, and in PBEsol and RPBE it's scaled evenly to that method's own bulk volume, without being relaxed again. The self-consistent run, which gives the work function, has a Gaussian smearing of 0.06 eV, and k-points that span 60 Å or more. In its fixed potential we took the bands and their slopes at 176 k-points in r²SCAN. Our own script then continued each level linearly across its cell of that mesh, found the chemical potential at 300 K, and averaged the number of open channels over the electrons' energies. The bulk's values are calculated likewise, along the same direction. The nominal thickness is that of a layer that holds the conductor's atoms at the bulk's mean volume for an atom. The adsorption energy is over the bare film and half of a molecule of N2, at 0 K and with no zero-point energy, so a negative one binds. 1 fΩ m² is 10⁻¹⁵ Ω m², and one quantum is 77.5 µS.", "structure_found_by": "It's a flat cut through the crystal. It keeps r²SCAN's bulk lattice along its plane, in the shortest repeat. PBEsol relaxed all its atoms, both as cut and from a shaken start with no symmetry. The shaken one ended no lower, to within 5 meV, so r²SCAN then relaxed the other. Longer repeats and other packings weren't searched, so it needn't be the lowest form, and a real film might reconstruct or break up. One N atom in each repeat was then set on the upper face at 6 places in turn, and the whole film was shaken and relaxed in PBEsol. Those ended up to 2.27 eV apart, and r²SCAN relaxed the lowest, in any symmetry that it nearly had and that cost it no energy. Other coverages, other orders and starts beneath the face weren't tried. The cover has one atom in each repeat of the bare film, or 8.0 per nm². It's perfectly ordered, so it changes the bands but scatters nothing. Its atoms lie 3.0 Å apart, in rows that are 4.2 Å apart and run at 0° to [001] and 90° to [1-10]. r²SCAN's relaxation has 0.1 eV of smearing, and k-points that span 40 Å or more. With those it also tried a start with parallel moments and one with mixed signs. The cell is 0.007 eV lower with moments, so it was relaxed again with them, and the other methods start from those. Each method's final run also started from larger moments, whose state is taken, with no further relaxation, if it's over 3 meV lower. Another magnetic order may be lower still.", "tests": "Our sums gave free electrons' exact conductance within 1% in one, two and three dimensions, but they can miscount at a node or a small gap, usually upwards, unless the mesh there is very fine. Several metals' bulk conductances are within about 1% of those that a second code, our DFT code, gave by another method, and CoSi's and CuAl2's within 3%. A finer mesh moved most tested bulks' by at most about 1%. In seven films, of Cu, Ru, Mo, NiAl, MoP, CoSi and NbAs, a cutoff of 600 eV, 5 Å more vacuum, denser k-points or a finer mesh for the bands moved r²SCAN's conductance by at most 1.1%, its excess energy by 0.4% and its work function by 0.03 eV (0.7%). ", "lab_check": "The conductance hasn't been checked against measurements. The work functions missed our check, on 24 clean faces of ten elements, in films of 1.5 nm or more, against Derry, Kern and Worth's recommended values (as arXiv:1902.07811 quotes them). On average r²SCAN's were 0.28 eV (5.9%) off, PBEsol's 0.20 eV (4.2%) and RPBE's 0.41 eV (8.7%), mostly too low, where our mark was 5%. Their changes between faces were 38 to 43% off, against a mark of 35%, though about 89% had the right sign.", "doubts": ["Some of these results are doubtful; see the notes after them."], "results": {"r²SCAN": {"ballistic_conductance_along": {"[001]": {"in_quanta_of_2e2_over_h_per_nm_of_width": 7.95, "per_area_of_the_cross_section_per_fOhm_m2": 0.585, "the_bulk's_per_fOhm_m2": 0.469, "over_the_bulk's": 1.25, "over_the_bare_film's": 0.881, "quanta_with_the_chemical_potential_shifted_by_eV": {"-0.2": 8.92, "-0.1": 8.57, "+0.1": 7.06, "+0.2": 6.63}, "percent_in_the_up_spin": 49, "conductivity_over_the_bulk's_if_all_states_had_one_lifetime": 0.975}, "[1-10]": {"in_quanta_of_2e2_over_h_per_nm_of_width": 4.89, "per_area_of_the_cross_section_per_fOhm_m2": 0.36, "the_bulk's_per_fOhm_m2": 0.412, "over_the_bulk's": 0.875, "over_the_bare_film's": 0.929, "quanta_with_the_chemical_potential_shifted_by_eV": {"-0.2": 6.46, "-0.1": 5.79, "+0.1": 4.54, "+0.2": 4.53}, "percent_in_the_up_spin": 38, "conductivity_over_the_bulk's_if_all_states_had_one_lifetime": 0.669}}, "density_of_states_at_the_chemical_potential_per_eV_and_atom_of_the_conductor": 0.321, "the_bulk's_density_of_states": 0.217, "mean_of_the_two_faces'_work_functions_eV": 5.47, "adsorption_energy_eV_per_atom": 0.62, "moments_in_the_atoms'_spheres_muB": {"least": -0.01, "most": 0.17, "sum": 0.26}}, "PBEsol": {"lengths_scaled_by": 0.9982, "ballistic_conductance_along": {"[001]": {"in_quanta_of_2e2_over_h_per_nm_of_width": 8.42, "per_area_of_the_cross_section_per_fOhm_m2": 0.621, "the_bulk's_per_fOhm_m2": 0.482, "over_the_bulk's": 1.29, "over_the_bare_film's": 0.922, "quanta_with_the_chemical_potential_shifted_by_eV": {"-0.2": 9.71, "-0.1": 9.21, "+0.1": 7.32, "+0.2": 6.69}, "conductivity_over_the_bulk's_if_all_states_had_one_lifetime": 0.935}, "[1-10]": {"in_quanta_of_2e2_over_h_per_nm_of_width": 5.4, "per_area_of_the_cross_section_per_fOhm_m2": 0.398, "the_bulk's_per_fOhm_m2": 0.423, "over_the_bulk's": 0.941, "over_the_bare_film's": 1.02, "quanta_with_the_chemical_potential_shifted_by_eV": {"-0.2": 7.16, "-0.1": 6.45, "+0.1": 4.9, "+0.2": 4.3}, "conductivity_over_the_bulk's_if_all_states_had_one_lifetime": 0.628}}, "density_of_states_at_the_chemical_potential_per_eV_and_atom_of_the_conductor": 0.381, "the_bulk's_density_of_states": 0.233, "mean_of_the_two_faces'_work_functions_eV": 5.49, "adsorption_energy_eV_per_atom": 0.6, "moments_in_the_atoms'_spheres_muB": "none"}, "RPBE": {"lengths_scaled_by": 1.0138, "ballistic_conductance_along": {"[001]": {"in_quanta_of_2e2_over_h_per_nm_of_width": 8.37, "per_area_of_the_cross_section_per_fOhm_m2": 0.608, "the_bulk's_per_fOhm_m2": 0.479, "over_the_bulk's": 1.27, "over_the_bare_film's": 0.929, "quanta_with_the_chemical_potential_shifted_by_eV": {"-0.2": 8.93, "-0.1": 8.79, "+0.1": 7.13, "+0.2": 6.44}, "conductivity_over_the_bulk's_if_all_states_had_one_lifetime": 0.89}, "[1-10]": {"in_quanta_of_2e2_over_h_per_nm_of_width": 5.38, "per_area_of_the_cross_section_per_fOhm_m2": 0.391, "the_bulk's_per_fOhm_m2": 0.42, "over_the_bulk's": 0.932, "over_the_bare_film's": 1.02, "quanta_with_the_chemical_potential_shifted_by_eV": {"-0.2": 6.84, "-0.1": 6.39, "+0.1": 4.8, "+0.2": 4.02}, "conductivity_over_the_bulk's_if_all_states_had_one_lifetime": 0.602}}, "density_of_states_at_the_chemical_potential_per_eV_and_atom_of_the_conductor": 0.417, "the_bulk's_density_of_states": 0.254, "mean_of_the_two_faces'_work_functions_eV": 5.28, "adsorption_energy_eV_per_atom": 0.93, "moments_in_the_atoms'_spheres_muB": "none"}}, "agreement_on_the_conductance_per_area": {"[001]": {"range_across_methods_as_percent_of_their_mean": 6, "it_is": "above the bulk's in every method"}, "[1-10]": {"range_across_methods_as_percent_of_their_mean": 10, "it_is": "below the bulk's in every method"}}, "inside_the_film": {"about": "In r²SCAN. The shares of the conductance along [001] weigh each state by its projections on the atoms' spheres, which favour d orbitals.", "layers": 5, "spacings_of_the_top_layers_in_the_bulk_and_here_A": [[2.105, 2.222], [2.105, 2.079], [2.105, 2.104]], "the_cover": {"atoms_per_nm2": 8.0, "height_over_the_conductor's_highest_atom_A": 0.75, "bonds_within_1.25_times_its_shortest_A": {"Al": [1.81, 1.81], "Rh": [1.98]}, "percent_of_the_conductance": 8.2}, "percent_of_the_conductance_by_layer_from_the_top": [["AlRh", 23.6], ["AlRh", 13.5], ["AlRh", 11.4], ["AlRh", 15.7], ["AlRh", 27.6]]}, "structure_in_r²SCAN": {"repeat_A": [[2.9774, 0.0, 0.0], [0.0, 4.2107, 0.0]], "currents'_directions": {"[001]": [1.0, 0.0, 0.0], "[1-10]": [0.0, 1.0, 0.0]}, "atoms_A": [["Al", 1.494, 1.993, 7.452], ["Rh", 0.006, -0.114, 7.588], ["Al", 1.494, -0.108, 9.581], ["Rh", 0.006, 1.995, 9.653], ["Al", 1.494, 2.002, 11.743], ["Rh", 0.006, -0.103, 11.698], ["Al", 1.494, -0.106, 13.798], ["Rh", 0.006, 2.036, 13.801], ["Al", 1.494, 2.31, 16.286], ["Rh", 0.006, 0.09, 15.758], ["N", 0.006, 1.612, 17.031]], "their_moments_muB": [0.0, 0.0, 0.0, 0.0, 0.0, 0.0, 0.0, 0.0, -0.01, 0.1, 0.17]}, "notes_on_the_results": {"doubts": ["It has moments in r²SCAN, unlike the bulk in these runs. r²SCAN tends to overestimate a metal's moments, so they may be too large or spurious.", "The methods differ by over half on the largest moment, which is part of their spread.", "In r²SCAN the cover is unstable to its molecules at this coverage."]}, "run_times": ["r²SCAN relaxation of a bulk crystal, in VASP, 2 runs (2 atoms): 19 to 41 s each on 16 vCPUs (AMD EPYC, Intel Xeon).", "r²SCAN bands of a bulk crystal, in VASP (2 atoms): 330 s on 16 vCPUs (AMD EPYC).", "PBEsol relaxation of a bulk crystal, in VASP, 2 runs (2 atoms): 8 to 13 s each on 16 vCPUs (AMD EPYC).", "PBEsol bands of a bulk crystal, in VASP (2 atoms): 99 s on 16 vCPUs (AMD EPYC).", "RPBE relaxation of a bulk crystal, in VASP, 2 runs (2 atoms): 7 to 17 s each on 16 vCPUs (Intel Xeon).", "RPBE bands of a bulk crystal, in VASP (2 atoms): 109 s on 16 vCPUs (AMD EPYC).", "PBEsol relaxation of a film, in VASP, 9 runs (10 to 11 atoms): 89 to 1,452 s each on 16 vCPUs (AMD EPYC, Intel Xeon).", "r²SCAN relaxation of a film, in VASP, 3 runs (10 to 11 atoms): 324 to 964 s each on 16 vCPUs (AMD EPYC).", "r²SCAN single point of a film, in VASP, 6 runs (10 to 11 atoms): 171 to 1,477 s each on 16 vCPUs (AMD EPYC, Intel Xeon).", "r²SCAN bands of a film, in VASP, 2 runs (10 to 11 atoms): 1,521 to 3,837 s each on 16 vCPUs (AMD EPYC).", "r²SCAN single point of a bulk crystal, in VASP (2 atoms): 133 s on 16 vCPUs (Intel Xeon).", "PBEsol bands of a film, in VASP, 2 runs (10 to 11 atoms): 1,071 to 2,880 s each on 16 vCPUs (AMD EPYC).", "PBEsol single point of a bulk crystal, in VASP (2 atoms): 116 s on 16 vCPUs (Intel Xeon).", "RPBE bands of a film, in VASP, 2 runs (10 to 11 atoms): 1,038 to 1,509 s each on 16 vCPUs (AMD EPYC, Intel Xeon).", "RPBE single point of a bulk crystal, in VASP (2 atoms): 53 s on 16 vCPUs (Intel Xeon).", "PBEsol relaxation of a film, in VASP, which ended unfinished (11 atoms): 2,023 s on 16 vCPUs (Intel Xeon).", "r²SCAN relaxation of a molecule, in VASP, 2 runs (2 atoms): 21 to 35 s each on 16 vCPUs (AMD EPYC).", "r²SCAN single point of a molecule, in VASP (2 atoms): 20 s on 16 vCPUs (AMD EPYC).", "PBEsol single point of a film, in VASP, 2 runs (10 to 11 atoms): 162 to 267 s each on 16 vCPUs (AMD EPYC, Intel Xeon).", "PBEsol relaxation of a molecule, in VASP, 2 runs (2 atoms): 8 to 25 s each on 16 vCPUs (AMD EPYC, Intel Xeon).", "PBEsol single point of a molecule, in VASP (2 atoms): 11 s on 16 vCPUs (AMD EPYC).", "RPBE single point of a film, in VASP, 2 runs (10 to 11 atoms): 208 to 361 s each on 16 vCPUs (AMD EPYC, Intel Xeon).", "RPBE relaxation of a molecule, in VASP, 2 runs (2 atoms): 7 to 18 s each on 16 vCPUs (AMD EPYC, Intel Xeon).", "RPBE single point of a molecule, in VASP (2 atoms): 19 s on 16 vCPUs (AMD EPYC)."]}